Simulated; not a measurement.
{"formula": "La2MgCu3Zn4", "space_group": "P-4m2", "property": "orbital make-up of the electronic states", "method": {"name": "r²SCAN, with Löwdin's projections of the states", "program": "our DFT code", "known_error": "In our tests on 61 crystals, our DFT code and VASP agreed within 0.05 eV on a centre and 1 point on a share nine times in ten, but another choice of orbitals often changes a share by 10 to 60% of itself, and typically moves a centre by 0.1 eV, or by 0.3 for an early metal's d and 0.7 for a metal's p."}, "notes": ["Our DFT code projects the states on free atoms' orbitals, made orthogonal by Löwdin's method, and our own script averages over energy, so counts and shares are approximate.", "A shell's centre is the mean energy of the middle 80% of its filled states, over all its element's atoms, and its marks are the means around their 10% and 90% points. Its count includes its share of the bonds, so a formally empty shell has one too.", "In our tests against measurement (in arXiv:1505.05245 and arXiv:2007.11150), r²SCAN put the d states of Zn and Cd 1.6 to 3.2 eV too high.", "Energies are from the Fermi level, and states are counted down to −12 eV, or −17 for La 5d and Zn 3d. A shell may have gaps between its marks, so its centre is a mean and needn't be a level. Weight in a distant band can pull a mark far out, and the centre too.", "Densities of states are of both spins, and are converged to about 5%, except beside narrow peaks and in dips. Those at the Fermi level are averaged over about 0.1 eV, so beside a steep edge they take in its tail.", "The d shell of La is wide enough to take in part of the neighbours' states, so its weight in the filled states and at the Fermi level can be too high.", "The f shell of La is empty in the free atom, so its count is mixed in from other states, and its weight in the filled states and at the Fermi level depends much on the projection."], "caution": "Some of these results are doubtful; see the notes after them.", "values": {"filled_shells": {"La 5d": {"electrons_per_atom": 2.7, "centre_eV": -2.06, "lower_mark_eV": -5.5, "upper_mark_eV": -0.2}, "La 4f": {"electrons_per_atom": 0.2, "centre_eV": -1.47, "lower_mark_eV": -4.5, "upper_mark_eV": -0.1}, "Cu 3d": {"electrons_per_atom": 9.8, "centre_eV": -3.12, "lower_mark_eV": -3.7, "upper_mark_eV": -2.5}, "Zn 3d": {"electrons_per_atom": 10.0, "centre_eV": -7.37, "lower_mark_eV": -7.6, "upper_mark_eV": -7.1}}, "states_at_the_fermi_level_per_eV_per_atom": 0.67, "mean_states_per_eV_per_atom_in_ranges_from_the_fermi_level": {"−1.5 to 0 eV": 0.49, "−0.3 to 0 eV": 0.65, "0 to 0.3 eV": 0.74, "0 to 1.5 eV": 0.53}, "shares_at_the_fermi_level_percent": {"La 5d": 40, "La 4f": 4, "Cu 3d": 4, "Zn 3d": 1, "the rest": 51}, "states_at_the_fermi_level_per_eV_per_atom_of_its_element": {"La 5d": 1.34, "La 4f": 0.14, "Cu 3d": 0.093, "Zn 3d": 0.01}}, "structure": {"cell": {"a": 4.12, "c": 11.294}, "sites": [["La", "2g", 0, 0.5, 0.2677], ["Mg", "1a", 0, 0, 0], ["Cu", "1b", 0.5, 0.5, 0], ["Cu", "2g", 0, 0.5, 0.6278], ["Zn", "1c", 0.5, 0.5, 0.5], ["Zn", "1d", 0, 0, 0.5], ["Zn", "2g", 0, 0.5, 0.8521]], "relaxed_in": "r²SCAN", "starting_structure": "a calculated one from the Alexandria database"}, "ground_state": {"method": "r²SCAN", "program": "our DFT code", "energy_above_hull_meV_per_atom": 70, "magnetic_order": "none"}, "notes_on_the_results": {"notes": ["Within 1.5 eV of the Fermi level the density of states, per eV and atom and averaged over about 0.1 eV, is highest (0.74) at +0.15 eV. It stays above half of that from −1.43 to +0.97 eV. Within 1.5 eV of the Fermi level it is lowest (0.24) at +1.20 eV.", "The rest of the states lies in shells that aren't named, such as most elements' outer s, or in no orbital, as between the atoms. At the Fermi level it is so large that the named shells are a poor description. Most metals' empty p shells aren't projected on, so their neighbours' counts and shares take in part of that weight."]}, "run_times": {"this_property": ["Our DFT code, r²SCAN single point with density of states (10 atoms, 324 k-points, 1,536-point k-mesh for the density of states): 41 s on 16 vCPUs (AMD EPYC)."]}}